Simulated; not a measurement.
{"material": "HfGe₂ on c-BN(110)", "family": "contacts to nitride semiconductors", "design": {"semiconductor": "c-BN", "face": "(110)", "contact": "HfGe2"}, "name": "HfGe₂ on c-BN(110)", "semiconductor": "c-BN", "semiconductor_face": "(110)", "contact": "HfGe2", "contact_structure": "C49", "contact_space_group": "Cmcm", "spin": "none, so any magnetic order is left out", "terminating_element": null, "segregated_element": null, "method": "Periodic cells of alternating semiconductor and contact, each with two interfaces and its own orientation of the contact, which takes the strain. The learned potential PET-MAD chose each cell's endings and arrangement. Our DFT code then relaxed all but the semiconductor's middle in r²SCAN (PAW, 480 eV). A barrier joins r²SCAN's Fermi level to the bulk's HSE06 band edges through the electrostatic potential in that middle, with spin–orbit coupling in the valence edge. It and the interface energy are means of the cell's two interfaces. The interface energy is against the bulk semiconductor and the strained contact, whose strain energy is the learned potential's, at the chemical potentials given, which are in the middle of any range that is left free, and against the pure element for any added atoms. That with no reservoir has each cell at the potentials that favour it least, of those that the two crystals allow. A relaxation has settled once its forces are under 0.12 eV/Å and the next step promises under 0.03 eV, or once they are under 0.35 eV/Å and two steps have gained under 0.03 eV.", "check_against_measurements": {"summary": "This method failed its comparison with measurements on such contacts. Against published electron barriers of 13 contacts on GaN and AlN, it was 1.16 eV off (root mean square), though studies of n-type and p-type layers differ by more than that among themselves. Within one study, the difference between two contacts was 1.00 eV off, which is worse than the 0.42 eV of predicting none. AlGaN₂, BN, most compounds and interface energies are unchecked. That comparison came before the search was made to favour stoichiometric faces, and a rerun of most of its cases was still worse than predicting none. The calculated gaps of GaN and AlN are 3.15 and 5.61 eV, against a measured 3.43 (Liu et al., MRS Proceedings) and 6.02 (Physical Review B 82, 075208, 2010). So these values are this method's, and aren't known to be a real contact's.", "properties": {}}, "notes": ["every interface is clean and at 0 K; the search lets the outer 3 to 4 Å of each crystal mix, which for a reactive metal can take up most or all of the contact, as that may be only 11 Å thick", "the search is short and can miss the lowest arrangement, and the barriers have no image lowering or band bending", "the k-mesh is shifted to leave out the zone's centre, so states at a band's very edge aren't sampled; a negative barrier means that the Fermi level lies in the band, and its size is rough", "VASP supplied the band edges' small steps from the k-mesh to the true extrema, and the spin–orbit shift", "in choosing the cells, any more or less N than a stoichiometric face has was priced at whichever end of the semiconductor's range of chemical potentials favours it least"], "electron_barrier_eV": 2.57, "hole_barrier_eV": 3.21, "hse06_band_gap_eV": 5.78, "interface_energy_J_per_m2": 2.63, "interface_energy_with_no_reservoir_J_per_m2": 3.05, "values_are": "means over the cells", "cells_without_a_result": 0, "barrier_standard_error_eV": 0.19, "barrier_standard_error_is": "from the 0.27 eV by which such a contact's cells usually scatter", "chemical_potentials_against_the_elements_eV": {"B": -1.32, "N": -1.32, "Hf": -0.72, "Ge": -0.36}, "cells": [{"contact_face": "(010)", "contact_strains_percent": [1.2, -3.6], "area_angstrom2": 55.4, "formula": "B96Ge40Hf24N96", "electron_barrier_eV": 2.64, "hole_barrier_eV": 3.14, "interface_energy_J_per_m2": 2.65, "k_mesh": [4, 4, 1], "largest_force_eV_per_angstrom": 0.221, "relaxation_settled": true, "thickest_mixed_layer_angstrom": 0.0, "contact_atoms": 64, "contact_atoms_over_3.6_angstrom_from_the_semiconductors": 48, "structure_from_the_learned_potential": {"lattice_angstrom": [[0.0, 7.227, 0.0], [-7.665, 0.0, 0.0], [-3.833, 0.029, 41.404]], "species": ["Hf", "Hf", "Hf", "Hf", "Ge", "Ge", "Ge", "Ge", "Ge", "Ge", "Ge", "Ge", "Hf", "Hf", "Hf", "Hf", "N", "N", "N", "N", "N", "N", "B", "B", "B", "B", "B", "B", "N", "N", "N", "N", "B", "B", "B", "B", "B", "B", "N", "N", "N", "N", "N", "N", "N", "N", "B", "B", "B", "B", "B", "B", "B", "N", "N", "B", "N", "N", "B", "B", "B", "N", "N", "B", "N", "N", "B", "B", "B", "N", "B", "N", "N", "N", "B", "B", "N", "N", "N", "N", "N", "N", "B", "B", "B", "B", "B", "B", "N", "N", "N", "N", "N", "N", "B", "B", "B", "B", "B", "B", "N", "N", "N", "N", "N", "N", "B", "B", "B", "B", "B", "B", "N", "N", "N", "N", "N", "N", "B", "B", "B", "B", "B", "B", "N", "N", "N", "N", "N", "N", "B", "B", "B", "B", "B", "B", "N", "N", "N", "N", "N", "N", "B", "B", "B", "B", "B", "B", "B", "N", "N", "B", "N", "B", "B", "B", "N", "B", "N", "N", "N", "N", "B", "B", "B", "B", "B", "N", "N", "N", "B", "N", "B", "B", "B", "B", "B", "N", "N", "B", "N", "N", "N", "N", "N", "N", "B", "B", "B", "B", "B", "B", "N", "N", "N", "N", "B", "B", "B", "B", "B", "B", "N", "N", "N", "N", "N", "N", "Hf", "Hf", "Hf", "Hf", "Ge", "Ge", "Ge", "Ge", "Ge", "Ge", "Ge", "Ge", "Hf", "Hf", "Hf", "Hf", "Ge", "Ge", "Ge", "Ge", "Ge", "Ge", "Ge", "Ge", "Hf", "Hf", "Hf", "Hf", "Ge", "Ge", "Ge", "Ge", "Ge", "Ge", "Ge", "Ge", "Hf", "Hf", "Hf", "Hf", "Ge", "Ge", "Ge", "Ge", "Ge", "Ge", "Ge", "Ge"], "cartesian_positions_angstrom": [[-5.127, 1.094, -14.753], [-5.127, 4.707, -14.753], [-1.289, 1.093, -14.741], [-1.289, 4.706, -14.74], [-3.204, 6.513, -14.003], [-3.204, 2.899, -14.002], [-7.044, 6.512, -13.981], [-7.044, 2.897, -13.981], [-3.174, 4.712, -12.173], [-3.172, 1.101, -12.17], [-7.044, 4.713, -12.148], [-7.047, 1.098, -12.145], [-5.111, 6.506, -11.828], [-5.112, 2.89, -11.828], [-1.284, 6.55, -11.466], [-1.28, 2.942, -11.463], [-5.112, 6.26, -9.607], [-5.11, 2.652, -9.608], [-2.526, 6.259, -9.536], [-0.031, 2.634, -9.539], [-0.04, 6.255, -9.545], [-2.532, 2.636, -9.546], [-3.822, 1.926, -9.419], [-6.41, 5.546, -9.42], [-6.401, 1.925, -9.428], [-1.283, 1.809, -9.409], [-3.817, 5.548, -9.417], [-1.283, 5.42, -9.41], [-3.826, 0.863, -8.349], [-6.391, 4.479, -8.351], [-3.828, 4.48, -8.352], [-6.396, 0.864, -8.355], [-5.111, 0.003, -8.315], [-5.11, 3.616, -8.314], [-2.542, 3.578, -8.295], [-0.01, 3.582, -8.295], [-2.542, -0.032, -8.28], [-0.015, -0.034, -8.296], [-1.277, 4.443, -8.277], [-1.28, 0.831, -8.275], [-5.112, 2.697, -7.045], [-5.114, 6.319, -7.041], [-2.557, 6.301, -7.015], [0.004, 6.306, -7.021], [-2.562, 2.685, -7.019], [-7.664, 2.691, -7.021], [-6.394, 1.8, -7.005], [-3.83, 5.422, -6.999], [-3.832, 1.797, -6.997], [-6.392, 5.417, -6.998], [-1.276, 5.395, -6.989], [-1.276, 1.778, -6.987], [-5.117, -0.0, -5.74], [-6.392, 0.9, -5.756], [-3.839, 0.896, -5.749], [-5.112, 3.606, -5.739], [-3.839, 4.506, -5.757], [-6.387, 4.506, -5.754], [-2.56, -0.012, -5.734], [-7.664, -0.01, -5.738], [-2.561, 3.599, -5.732], [-1.286, 4.497, -5.738], [-1.28, 0.886, -5.735], [-7.668, 3.604, -5.733], [-5.115, 2.707, -4.475], [-5.115, 6.32, -4.479], [-3.84, 1.811, -4.46], [-3.839, 5.418, -4.465], [-6.392, 5.419, -4.463], [-2.559, 2.701, -4.469], [-6.39, 1.811, -4.464], [-2.562, 6.317, -4.468], [-7.671, 2.704, -4.47], [-0.004, 6.323, -4.472], [-1.28, 5.415, -4.465], [-1.28, 1.802, -4.46], [-1.278, 4.517, -3.194], [-1.278, 0.903, -3.194], [-6.387, 4.517, -3.194], [-6.387, 0.903, -3.194], [-3.832, 4.517, -3.194], [-3.832, 0.903, -3.194], [0.0, 0.0, -3.194], [0.0, 3.613, -3.194], [-5.11, 0.0, -3.194], [-5.11, 3.613, -3.194], [-2.555, 0.0, -3.194], [-2.555, 3.613, -3.194], [0.0, 6.323, -1.916], [0.0, 2.71, -1.916], [-5.11, 6.323, -1.916], [-5.11, 2.71, -1.916], [-2.555, 6.323, -1.916], [-2.555, 2.71, -1.916], [-6.387, 1.807, -1.916], [-6.387, 5.42, -1.916], [-3.832, 1.807, -1.916], [-3.832, 5.42, -1.916], [-1.278, 1.807, -1.916], [-1.278, 5.42, -1.916], [-6.387, 0.903, -0.639], [-6.387, 4.517, -0.639], [-3.832, 0.903, -0.639], [-3.832, 4.517, -0.639], [-1.278, 0.903, -0.639], [-1.278, 4.517, -0.639], [-5.11, 3.613, -0.639], [-5.11, 7.227, -0.639], [-2.555, 3.613, -0.639], [-2.555, 7.227, -0.639], [0.0, 3.613, -0.639], [0.0, 7.227, -0.639], [-5.11, 2.71, 0.639], [-5.11, 6.323, 0.639], [-2.555, 2.71, 0.639], [-2.555, 6.323, 0.639], [-7.665, 2.71, 0.639], [-7.665, 6.323, 0.639], [-3.832, 5.42, 0.639], [-3.832, 1.807, 0.639], [-1.278, 5.42, 0.639], [-1.278, 1.807, 0.639], [-6.387, 5.42, 0.639], [-6.387, 1.807, 0.639], [-3.832, 4.517, 1.916], [-3.832, 0.903, 1.916], [-1.278, 4.517, 1.916], [-1.278, 0.903, 1.916], [-6.387, 4.517, 1.916], [-6.387, 0.903, 1.916], [-2.555, 0.0, 1.916], [-2.555, 3.613, 1.916], [0.0, 0.0, 1.916], [0.0, 3.613, 1.916], [-5.11, 0.0, 1.916], [-5.11, 3.613, 1.916], [-2.555, 6.323, 3.194], [-2.555, 2.71, 3.194], [0.0, 6.323, 3.194], [0.0, 2.71, 3.194], [-5.11, 6.323, 3.194], [-5.11, 2.71, 3.194], [-1.278, 1.807, 3.194], [-1.278, 5.42, 3.194], [-6.387, 1.807, 3.194], [-6.387, 5.42, 3.194], [-3.832, 1.807, 3.194], [-3.832, 5.42, 3.194], [-5.112, 3.613, 4.448], [-6.39, 4.514, 4.474], [-3.836, 4.514, 4.471], [-5.111, -0.001, 4.457], [-6.388, 0.898, 4.467], [0.001, 3.613, 4.462], [-2.561, 3.612, 4.466], [-2.554, 0.003, 4.463], [-1.278, 0.902, 4.48], [0.002, 0.003, 4.465], [-3.834, 0.897, 4.47], [-1.282, 4.512, 4.48], [-5.114, 2.708, 5.732], [-5.113, 6.318, 5.738], [-6.392, 5.419, 5.733], [-3.831, 5.419, 5.731], [-6.39, 1.799, 5.729], [-3.834, 1.804, 5.727], [-1.279, 1.81, 5.74], [-7.67, 2.705, 5.753], [-0.002, 6.326, 5.756], [-2.552, 6.32, 5.752], [-1.275, 5.426, 5.742], [-2.554, 2.704, 5.755], [-5.113, 3.604, 6.981], [-5.11, -0.015, 6.986], [-7.668, 0.009, 6.994], [-2.563, 0.008, 6.992], [-7.667, 3.614, 6.995], [-6.391, 0.886, 7.018], [-6.397, 4.508, 7.022], [-2.566, 3.617, 6.997], [-3.836, 4.51, 7.018], [-3.836, 0.896, 7.016], [-1.281, 0.908, 7.041], [-1.282, 4.515, 7.041], [-5.114, 6.264, 8.268], [-5.12, 2.656, 8.267], [-6.382, 1.784, 8.289], [-6.375, 5.402, 8.294], [-3.854, 5.402, 8.287], [-3.857, 1.787, 8.289], [-1.279, 5.433, 8.313], [-1.279, 1.82, 8.318], [-7.662, 2.688, 8.354], [-2.568, 2.68, 8.354], [-2.566, 6.295, 8.348], [-7.66, 6.3, 8.35], [-7.653, 3.756, 9.419], [-2.587, 3.75, 9.42], [-5.12, 0.012, 9.414], [-7.656, 0.142, 9.42], [-2.582, 0.139, 9.418], [-5.117, 3.624, 9.418], [-3.874, 0.854, 9.542], [-6.366, 0.853, 9.545], [-6.361, 4.467, 9.544], [-3.875, 4.472, 9.54], [-1.289, 4.467, 9.611], [-1.287, 0.856, 9.615], [-5.12, 1.16, 11.469], [-5.12, 4.771, 11.471], [-1.285, 4.728, 11.84], [-1.285, 1.114, 11.841], [-3.222, 6.548, 12.167], [-3.221, 2.934, 12.169], [-7.011, 6.548, 12.184], [-7.012, 2.935, 12.185], [-3.211, 1.122, 13.999], [-3.21, 4.736, 13.999], [-7.039, 1.123, 14.015], [-7.039, 4.737, 14.014], [-5.122, 2.93, 14.75], [-5.122, 6.544, 14.75], [-1.294, 2.93, 14.766], [-1.294, 6.543, 14.766], [-3.212, 2.929, 16.905], [-7.035, 2.929, 16.905], [-3.212, 6.542, 16.905], [-7.035, 6.542, 16.905], [-1.29, 4.736, 16.924], [-5.122, 4.736, 16.933], [-1.29, 1.123, 16.924], [-5.122, 1.123, 16.933], [-3.211, 4.734, 19.083], [-7.04, 4.734, 19.082], [-3.211, 1.121, 19.083], [-7.04, 1.121, 19.082], [-1.291, 2.928, 19.821], [-5.124, 2.927, 19.824], [-1.291, 6.541, 19.821], [-5.124, 6.541, 19.824], [-1.29, 4.734, 21.597], [-5.122, 4.734, 21.595], [-1.289, 1.12, 21.597], [-5.122, 1.12, 21.595], [-7.039, 2.927, 22.334], [-3.208, 2.927, 22.332], [-7.039, 6.54, 22.334], [-3.208, 6.54, 22.332], [-1.291, 2.929, 24.49], [-5.121, 2.929, 24.48], [-1.291, 6.543, 24.491], [-5.121, 6.542, 24.48], [-7.034, 4.735, 24.509], [-3.209, 4.735, 24.508], [-7.034, 1.122, 24.509], [-3.209, 1.122, 24.508]]}, "structure_relaxed_in_r2scan": {"lattice_angstrom": [[0.0, 7.227, 0.0], [-7.665, 0.0, 0.0], [-3.833, 0.038, 41.451]], "species": ["Hf", "Hf", "Hf", "Hf", "Ge", "Ge", "Ge", "Ge", "Ge", "Ge", "Ge", "Ge", "Hf", "Hf", "Hf", "Hf", "N", "N", "N", "N", "N", "N", "B", "B", "B", "B", "B", "B", "N", "N", "N", "N", "B", "B", "B", "B", "B", "B", "N", "N", "N", "N", "N", "N", "N", "N", "B", "B", "B", "B", "B", "B", "B", "N", "N", "B", "N", "N", "B", "B", "B", "N", "N", "B", "N", "N", "B", "B", "B", "N", "B", "N", "N", "N", "B", "B", "N", "N", "N", "N", "N", "N", "B", "B", "B", "B", "B", "B", "N", "N", "N", "N", "N", "N", "B", "B", "B", "B", "B", "B", "N", "N", "N", "N", "N", "N", "B", "B", "B", "B", "B", "B", "N", "N", "N", "N", "N", "N", "B", "B", "B", "B", "B", "B", "N", "N", "N", "N", "N", "N", "B", "B", "B", "B", "B", "B", "N", "N", "N", "N", "N", "N", "B", "B", "B", "B", "B", "B", "B", "N", "N", "B", "N", "B", "B", "B", "N", "B", "N", "N", "N", "N", "B", "B", "B", "B", "B", "N", "N", "N", "B", "N", "B", "B", "B", "B", "B", "N", "N", "B", "N", "N", "N", "N", "N", "N", "B", "B", "B", "B", "B", "B", "N", "N", "N", "N", "B", "B", "B", "B", "B", "B", "N", "N", "N", "N", "N", "N", "Hf", "Hf", "Hf", "Hf", "Ge", "Ge", "Ge", "Ge", "Ge", "Ge", "Ge", "Ge", "Hf", "Hf", "Hf", "Hf", "Ge", "Ge", "Ge", "Ge", "Ge", "Ge", "Ge", "Ge", "Hf", "Hf", "Hf", "Hf", "Ge", "Ge", "Ge", "Ge", "Ge", "Ge", "Ge", "Ge", "Hf", "Hf", "Hf", "Hf", "Ge", "Ge", "Ge", "Ge", "Ge", "Ge", "Ge", "Ge"], "cartesian_positions_angstrom": [[-5.118, 1.072, -14.735], [-5.118, 4.685, -14.734], [-1.284, 1.048, -14.751], [-1.284, 4.661, -14.751], [-3.193, 6.483, -13.942], [-3.193, 2.869, -13.942], [-7.041, 6.483, -13.936], [-7.041, 2.869, -13.936], [-3.186, 4.728, -12.012], [-3.185, 1.115, -12.012], [-7.036, 4.728, -12.001], [-7.037, 1.115, -12.002], [-5.112, 6.482, -11.771], [-5.112, 2.868, -11.77], [-1.28, 6.6, -11.481], [-1.28, 2.987, -11.479], [-5.11, 6.319, -9.565], [-5.111, 2.707, -9.564], [-2.515, 6.292, -9.527], [-0.041, 2.676, -9.525], [-0.043, 6.291, -9.526], [-2.516, 2.676, -9.525], [-3.82, 1.948, -9.482], [-6.404, 5.563, -9.485], [-6.403, 1.946, -9.484], [-1.278, 1.833, -9.419], [-3.818, 5.563, -9.482], [-1.279, 5.447, -9.42], [-3.832, 0.909, -8.339], [-6.392, 4.523, -8.342], [-3.833, 4.52, -8.342], [-6.388, 0.905, -8.341], [-5.109, 0.034, -8.336], [-5.114, 3.65, -8.335], [-2.547, 3.618, -8.312], [-0.009, 3.615, -8.31], [-2.55, 0.002, -8.311], [-0.008, 0.003, -8.313], [-1.277, 4.483, -8.271], [-1.28, 0.866, -8.274], [-5.11, 2.726, -7.032], [-5.111, 6.338, -7.032], [-2.563, 6.327, -7.01], [0.005, 6.327, -7.015], [-2.559, 2.711, -7.015], [-7.663, 2.712, -7.01], [-6.386, 1.821, -7.028], [-3.836, 5.433, -7.026], [-3.835, 1.821, -7.024], [-6.386, 5.433, -7.024], [-1.279, 5.427, -7.004], [-1.278, 1.806, -7.004], [-5.111, 0.007, -5.752], [-6.384, 0.914, -5.753], [-3.836, 0.91, -5.751], [-5.107, 3.623, -5.751], [-3.83, 4.525, -5.75], [-6.384, 4.524, -5.75], [-2.556, 0.008, -5.744], [-7.659, 0.004, -5.746], [-2.556, 3.615, -5.745], [-1.279, 4.522, -5.74], [-1.273, 0.907, -5.736], [-7.663, 3.619, -5.744], [-5.108, 2.714, -4.475], [-5.108, 6.327, -4.474], [-3.831, 1.811, -4.468], [-3.83, 5.426, -4.467], [-6.386, 5.426, -4.467], [-2.553, 2.712, -4.469], [-6.384, 1.812, -4.468], [-2.552, 6.328, -4.471], [-7.662, 2.714, -4.47], [0.002, 6.329, -4.471], [-1.275, 5.422, -4.464], [-1.275, 1.81, -4.463], [-1.278, 4.517, -3.194], [-1.278, 0.903, -3.194], [-6.387, 4.517, -3.194], [-6.387, 0.903, -3.194], [-3.832, 4.517, -3.194], [-3.832, 0.903, -3.194], [0.0, 0.0, -3.194], [0.0, 3.613, -3.194], [-5.11, 0.0, -3.194], [-5.11, 3.613, -3.194], [-2.555, 0.0, -3.194], [-2.555, 3.613, -3.194], [0.0, 6.323, -1.916], [0.0, 2.71, -1.916], [-5.11, 6.323, -1.916], [-5.11, 2.71, -1.916], [-2.555, 6.323, -1.916], [-2.555, 2.71, -1.916], [-6.387, 1.807, -1.916], [-6.387, 5.42, -1.916], [-3.832, 1.807, -1.916], [-3.832, 5.42, -1.916], [-1.278, 1.807, -1.916], [-1.278, 5.42, -1.916], [-6.387, 0.903, -0.639], [-6.387, 4.517, -0.639], [-3.832, 0.903, -0.639], [-3.832, 4.517, -0.639], [-1.278, 0.903, -0.639], [-1.278, 4.517, -0.639], [-5.11, 3.613, -0.639], [-5.11, 7.227, -0.639], [-2.555, 3.613, -0.639], [-2.555, 7.227, -0.639], [0.0, 3.613, -0.639], [0.0, 7.227, -0.639], [-5.11, 2.71, 0.639], [-5.11, 6.323, 0.639], [-2.555, 2.71, 0.639], [-2.555, 6.323, 0.639], [-7.665, 2.71, 0.639], [-7.665, 6.323, 0.639], [-3.832, 5.42, 0.639], [-3.832, 1.807, 0.639], [-1.278, 5.42, 0.639], [-1.278, 1.807, 0.639], [-6.387, 5.42, 0.639], [-6.387, 1.807, 0.639], [-3.832, 4.517, 1.916], [-3.832, 0.903, 1.916], [-1.278, 4.517, 1.916], [-1.278, 0.903, 1.916], [-6.387, 4.517, 1.916], [-6.387, 0.903, 1.916], [-2.555, 0.0, 1.916], [-2.555, 3.613, 1.916], [0.0, 0.0, 1.916], [0.0, 3.613, 1.916], [-5.11, 0.0, 1.916], [-5.11, 3.613, 1.916], [-2.555, 6.323, 3.194], [-2.555, 2.71, 3.194], [0.0, 6.323, 3.194], [0.0, 2.71, 3.194], [-5.11, 6.323, 3.194], [-5.11, 2.71, 3.194], [-1.278, 1.807, 3.194], [-1.278, 5.42, 3.194], [-6.387, 1.807, 3.194], [-6.387, 5.42, 3.194], [-3.832, 1.807, 3.194], [-3.832, 5.42, 3.194], [-5.11, 3.614, 4.465], [-6.387, 4.518, 4.467], [-3.833, 4.518, 4.467], [-5.112, -0.0, 4.465], [-6.388, 0.905, 4.467], [0.001, 3.615, 4.47], [-2.556, 3.616, 4.47], [-2.556, 0.004, 4.469], [-1.278, 0.905, 4.472], [-0.001, 0.004, 4.468], [-3.835, 0.904, 4.467], [-1.277, 4.517, 4.472], [-5.106, 2.71, 5.737], [-5.115, 6.322, 5.737], [-6.392, 5.418, 5.744], [-3.834, 5.421, 5.742], [-6.386, 1.808, 5.742], [-3.83, 1.803, 5.745], [-1.281, 1.81, 5.751], [-7.668, 2.709, 5.75], [-0.002, 6.327, 5.75], [-2.555, 6.325, 5.749], [-1.278, 5.425, 5.75], [-2.556, 2.713, 5.752], [-5.11, 3.614, 7.004], [-5.113, -0.001, 7.003], [-7.667, 0.01, 7.024], [-2.554, 0.01, 7.021], [-7.667, 3.623, 7.02], [-6.394, 0.904, 7.01], [-6.394, 4.517, 7.015], [-2.553, 3.626, 7.023], [-3.828, 4.518, 7.01], [-3.83, 0.9, 7.015], [-1.278, 0.915, 7.031], [-1.276, 4.531, 7.03], [-5.11, 6.286, 8.273], [-5.111, 2.672, 8.272], [-6.38, 1.804, 8.312], [-6.379, 5.42, 8.314], [-3.843, 5.417, 8.312], [-3.841, 1.806, 8.312], [-1.281, 5.455, 8.333], [-1.277, 1.839, 8.332], [-7.663, 2.712, 8.338], [-2.555, 2.712, 8.338], [-2.56, 6.326, 8.338], [-7.665, 6.324, 8.34], [-7.65, 3.755, 9.475], [-2.571, 3.754, 9.478], [-5.112, 0.02, 9.427], [-7.651, 0.141, 9.476], [-2.571, 0.141, 9.479], [-5.111, 3.632, 9.428], [-3.875, 0.868, 9.526], [-6.349, 0.868, 9.529], [-6.348, 4.481, 9.529], [-3.874, 4.481, 9.528], [-1.277, 4.51, 9.561], [-1.277, 0.898, 9.562], [-5.112, 1.195, 11.476], [-5.112, 4.806, 11.477], [-1.279, 4.696, 11.765], [-1.279, 1.082, 11.765], [-3.206, 6.552, 12.014], [-3.205, 2.938, 12.016], [-7.015, 6.552, 12.026], [-7.016, 2.938, 12.028], [-3.207, 1.093, 13.939], [-3.208, 4.707, 13.939], [-7.027, 1.093, 13.947], [-7.027, 4.707, 13.947], [-5.116, 2.886, 14.748], [-5.116, 6.499, 14.748], [-1.285, 2.91, 14.731], [-1.285, 6.523, 14.732], [-3.202, 2.894, 16.877], [-7.033, 2.894, 16.876], [-3.201, 6.507, 16.877], [-7.033, 6.507, 16.876], [-1.284, 4.709, 16.907], [-5.117, 4.7, 16.918], [-1.284, 1.096, 16.907], [-5.117, 1.087, 16.918], [-3.204, 4.696, 19.085], [-7.03, 4.696, 19.085], [-3.204, 1.083, 19.085], [-7.03, 1.083, 19.085], [-1.284, 2.89, 19.836], [-5.117, 2.889, 19.833], [-1.284, 6.504, 19.836], [-5.117, 6.502, 19.833], [-1.284, 4.698, 21.613], [-5.117, 4.696, 21.613], [-1.284, 1.084, 21.613], [-5.117, 1.083, 21.613], [-7.03, 2.891, 22.362], [-3.204, 2.891, 22.362], [-7.03, 6.504, 22.362], [-3.204, 6.504, 22.362], [-1.284, 2.906, 24.541], [-5.117, 2.896, 24.53], [-1.284, 6.519, 24.541], [-5.117, 6.51, 24.53], [-7.034, 4.704, 24.572], [-3.201, 4.704, 24.571], [-7.034, 1.09, 24.572], [-3.201, 1.09, 24.571]]}}, {"contact_face": "(010)", "contact_strains_percent": [2.2, -4.6], "area_angstrom2": 55.4, "formula": "B96Ge40Hf24N96", "electron_barrier_eV": 2.51, "hole_barrier_eV": 3.28, "interface_energy_J_per_m2": 2.61, "k_mesh": [4, 4, 1], "largest_force_eV_per_angstrom": 0.191, "relaxation_settled": true, "thickest_mixed_layer_angstrom": 0.0, "contact_atoms": 64, "contact_atoms_over_3.6_angstrom_from_the_semiconductors": 48, "structure_from_the_learned_potential": {"lattice_angstrom": [[0.0, 7.227, 0.0], [-7.665, 0.0, 0.0], [0.642, 1.829, 41.361]], "species": ["Hf", "Hf", "Hf", "Hf", "Ge", "Ge", "Ge", "Ge", "Ge", "Ge", "Ge", "Ge", "Hf", "Hf", "Hf", "Hf", "N", "N", "N", "N", "N", "N", "B", "B", "B", "B", "B", "B", "N", "N", "N", "N", "B", "B", "B", "B", "B", "B", "N", "N", "N", "N", "N", "N", "N", "N", "B", "B", "B", "B", "B", "B", "B", "N", "B", "N", "N", "N", "B", "B", "B", "B", "N", "N", "N", "N", "N", "B", "N", "B", "N", "N", "B", "B", "B", "B", "N", "N", "N", "N", "N", "N", "B", "B", "B", "B", "B", "B", "N", "N", "N", "N", "N", "N", "B", "B", "B", "B", "B", "B", "N", "N", "N", "N", "N", "N", "B", "B", "B", "B", "B", "B", "N", "N", "N", "N", "N", "N", "B", "B", "B", "B", "B", "B", "N", "N", "N", "N", "N", "N", "B", "B", "B", "B", "B", "B", "N", "N", "N", "N", "N", "N", "B", "B", "B", "B", "B", "B", "B", "B", "B", "N", "N", "B", "N", "B", "N", "B", "N", "N", "N", "N", "B", "B", "B", "N", "B", "B", "N", "B", "N", "N", "B", "B", "B", "B", "B", "N", "N", "B", "N", "N", "N", "N", "N", "N", "B", "B", "B", "B", "B", "B", "N", "N", "N", "N", "B", "B", "B", "B", "B", "B", "N", "N", "N", "N", "N", "N", "Hf", "Hf", "Hf", "Hf", "Ge", "Ge", "Ge", "Ge", "Ge", "Ge", "Ge", "Ge", "Hf", "Hf", "Hf", "Hf", "Ge", "Ge", "Ge", "Ge", "Ge", "Ge", "Ge", "Ge", "Hf", "Hf", "Hf", "Hf", "Ge", "Ge", "Ge", "Ge", "Ge", "Ge", "Ge", "Ge", "Hf", "Hf", "Hf", "Hf", "Ge", "Ge", "Ge", "Ge", "Ge", "Ge", "Ge", "Ge"], "cartesian_positions_angstrom": [[-4.478, 6.519, -14.739], [-4.478, 2.906, -14.739], [-0.627, 6.52, -14.739], [-0.627, 2.906, -14.739], [-2.552, 4.712, -14.014], [-2.552, 1.099, -14.015], [-6.384, 4.72, -13.949], [-6.384, 1.106, -13.949], [-4.478, 4.717, -12.188], [-0.625, 4.717, -12.19], [-4.478, 1.104, -12.189], [-0.625, 1.104, -12.19], [-2.552, 6.511, -11.821], [-2.552, 2.898, -11.821], [-6.384, 2.945, -11.483], [-6.386, 6.559, -11.485], [-2.552, 6.265, -9.601], [-2.553, 2.651, -9.6], [-5.145, 6.269, -9.544], [-7.626, 2.644, -9.544], [-5.141, 2.645, -9.54], [-7.634, 6.267, -9.55], [-1.257, 5.552, -9.411], [-1.256, 1.94, -9.414], [-3.848, 1.937, -9.415], [-6.384, 1.818, -9.404], [-3.851, 5.559, -9.411], [-6.389, 5.443, -9.4], [-3.838, 0.876, -8.344], [-1.272, 0.873, -8.348], [-3.832, 4.482, -8.351], [-1.264, 4.484, -8.344], [-2.555, 0.006, -8.311], [-2.547, 3.617, -8.308], [-5.121, -0.027, -8.28], [-7.647, 3.581, -8.286], [-7.649, 7.202, -8.289], [-5.122, 3.591, -8.288], [-6.384, 0.846, -8.268], [-6.388, 4.461, -8.269], [-2.556, 6.313, -7.039], [-2.552, 2.698, -7.036], [-7.666, 2.688, -7.006], [-5.103, 6.304, -7.003], [-7.668, 6.299, -7.019], [-5.105, 2.689, -7.017], [-3.834, 5.412, -6.994], [-1.272, 1.803, -6.995], [-3.832, 1.804, -6.988], [-1.274, 5.416, -6.991], [-6.384, 5.401, -6.975], [-6.384, 1.786, -6.978], [-2.556, -0.008, -5.732], [-1.28, 0.894, -5.752], [-2.551, 3.605, -5.73], [-3.831, 0.894, -5.746], [-1.278, 4.506, -5.748], [-3.83, 4.502, -5.75], [-5.112, -0.005, -5.72], [-7.662, 3.608, -5.723], [-5.11, 3.602, -5.726], [-0.002, -0.016, -5.731], [-6.394, 0.89, -5.734], [-6.385, 4.503, -5.732], [-2.557, 6.318, -4.471], [-2.558, 2.706, -4.469], [-5.109, 2.705, -4.466], [-3.832, 1.807, -4.452], [-0.005, 6.32, -4.466], [-1.283, 1.805, -4.454], [-5.115, 6.32, -4.467], [-0.009, 2.706, -4.469], [-3.837, 5.421, -4.456], [-1.278, 5.419, -4.454], [-6.391, 1.806, -4.452], [-6.39, 5.417, -4.451], [-1.278, 4.517, -3.194], [-1.278, 0.903, -3.194], [-6.387, 4.517, -3.194], [-6.387, 0.903, -3.194], [-3.832, 4.517, -3.194], [-3.832, 0.903, -3.194], [0.0, 0.0, -3.194], [0.0, 3.613, -3.194], [-5.11, 0.0, -3.194], [-5.11, 3.613, -3.194], [-2.555, 0.0, -3.194], [-2.555, 3.613, -3.194], [0.0, 6.323, -1.916], [0.0, 2.71, -1.916], [-5.11, 6.323, -1.916], [-5.11, 2.71, -1.916], [-2.555, 6.323, -1.916], [-2.555, 2.71, -1.916], [-6.387, 1.807, -1.916], [-6.387, 5.42, -1.916], [-3.832, 1.807, -1.916], [-3.832, 5.42, -1.916], [-1.278, 1.807, -1.916], [-1.278, 5.42, -1.916], [-6.387, 0.903, -0.639], [-6.387, 4.517, -0.639], [-3.832, 0.903, -0.639], [-3.832, 4.517, -0.639], [-1.278, 0.903, -0.639], [-1.278, 4.517, -0.639], [-5.11, 3.613, -0.639], [-5.11, 7.227, -0.639], [-2.555, 3.613, -0.639], [-2.555, 7.227, -0.639], [0.0, 3.613, -0.639], [0.0, 7.227, -0.639], [-5.11, 2.71, 0.639], [-5.11, 6.323, 0.639], [-2.555, 2.71, 0.639], [-2.555, 6.323, 0.639], [-7.665, 2.71, 0.639], [-7.665, 6.323, 0.639], [-3.832, 5.42, 0.639], [-3.832, 1.807, 0.639], [-1.278, 5.42, 0.639], [-1.278, 1.807, 0.639], [-6.387, 5.42, 0.639], [-6.387, 1.807, 0.639], [-3.832, 4.517, 1.916], [-3.832, 0.903, 1.916], [-1.278, 4.517, 1.916], [-1.278, 0.903, 1.916], [-6.387, 4.517, 1.916], [-6.387, 0.903, 1.916], [-2.555, 0.0, 1.916], [-2.555, 3.613, 1.916], [0.0, 0.0, 1.916], [0.0, 3.613, 1.916], [-5.11, 0.0, 1.916], [-5.11, 3.613, 1.916], [-2.555, 6.323, 3.194], [-2.555, 2.71, 3.194], [0.0, 6.323, 3.194], [0.0, 2.71, 3.194], [-5.11, 6.323, 3.194], [-5.11, 2.71, 3.194], [-1.278, 1.807, 3.194], [-1.278, 5.42, 3.194], [-6.387, 1.807, 3.194], [-6.387, 5.42, 3.194], [-3.832, 1.807, 3.194], [-3.832, 5.42, 3.194], [0.0, -0.004, 4.452], [-5.105, 3.614, 4.458], [-7.664, 3.612, 4.451], [-6.385, 4.514, 4.469], [-1.284, 0.891, 4.461], [-2.562, -0.005, 4.457], [-6.384, 0.894, 4.464], [-5.107, -0.003, 4.451], [-1.277, 4.515, 4.464], [-2.552, 3.614, 4.453], [-3.829, 4.515, 4.471], [-3.836, 0.9, 4.467], [-0.004, 6.302, 5.726], [0.001, 2.69, 5.726], [-6.386, 5.414, 5.726], [-1.274, 1.791, 5.72], [-6.386, 1.792, 5.724], [-5.107, 2.694, 5.75], [-1.279, 5.407, 5.723], [-3.832, 5.412, 5.734], [-2.556, 6.31, 5.752], [-3.829, 1.796, 5.734], [-5.107, 6.315, 5.747], [-2.554, 2.694, 5.744], [-0.005, -0.03, 6.975], [0.001, 3.597, 6.97], [-5.111, 3.604, 6.996], [-5.113, -0.011, 6.997], [-2.556, -0.008, 6.998], [-1.284, 0.881, 7.012], [-6.38, 4.495, 7.006], [-2.554, 3.605, 6.988], [-6.386, 0.871, 7.007], [-1.287, 4.492, 7.005], [-3.832, 4.503, 7.037], [-3.838, 0.888, 7.037], [0.009, 2.652, 8.258], [0.0, 6.25, 8.262], [-6.4, 5.381, 8.288], [-6.398, 1.775, 8.28], [-1.256, 1.785, 8.286], [-1.267, 5.383, 8.284], [-3.831, 1.817, 8.303], [-3.83, 5.418, 8.31], [-5.115, 6.282, 8.345], [-2.544, 2.679, 8.343], [-2.551, 6.284, 8.348], [-5.118, 2.675, 8.347], [0.002, 0.007, 9.394], [-7.666, 3.629, 9.396], [-2.534, 3.754, 9.404], [-5.125, 0.134, 9.399], [-5.128, 3.741, 9.408], [-2.534, 0.125, 9.41], [-6.419, 0.834, 9.534], [-1.243, 0.833, 9.531], [-6.417, 4.442, 9.54], [-1.242, 4.452, 9.54], [-3.828, 0.842, 9.588], [-3.837, 4.451, 9.594], [-7.664, 1.147, 11.474], [-7.664, 4.761, 11.478], [-3.83, 1.104, 11.816], [-3.831, 4.718, 11.818], [-1.904, 2.922, 12.182], [-1.904, 6.536, 12.183], [-5.757, 2.921, 12.186], [-5.757, 6.536, 12.186], [-7.66, 2.928, 13.941], [-7.66, 6.542, 13.942], [-3.828, 2.921, 14.012], [-3.828, 6.534, 14.012], [-1.901, 1.116, 14.735], [-1.901, 4.729, 14.736], [-5.757, 1.115, 14.737], [-5.757, 4.729, 14.737], [-7.661, 1.123, 16.878], [-7.661, 4.736, 16.878], [-3.828, 1.122, 16.876], [-3.828, 4.735, 16.876], [-1.909, 2.929, 16.918], [-1.909, 6.542, 16.918], [-5.745, 2.928, 16.919], [-5.745, 6.542, 16.919], [-7.663, 2.926, 19.065], [-7.663, 6.54, 19.065], [-3.83, 2.926, 19.056], [-3.83, 6.54, 19.056], [-1.914, 1.12, 19.81], [-1.914, 4.733, 19.81], [-5.745, 1.12, 19.808], [-5.745, 4.734, 19.808], [-7.658, 1.125, 21.548], [-7.658, 4.738, 21.548], [-3.825, 1.125, 21.546], [-3.825, 4.738, 21.546], [-1.91, 6.544, 22.302], [-1.91, 2.931, 22.302], [-5.742, 6.544, 22.295], [-5.742, 2.931, 22.295], [-7.657, 6.548, 24.438], [-7.657, 2.934, 24.438], [-3.827, 6.547, 24.438], [-3.827, 2.934, 24.438], [-1.907, 1.127, 24.478], [-1.907, 4.74, 24.479], [-5.74, 1.128, 24.479], [-5.74, 4.742, 24.479]]}, "structure_relaxed_in_r2scan": {"lattice_angstrom": [[0.0, 7.227, 0.0], [-7.665, 0.0, 0.0], [0.625, 1.794, 41.536]], "species": ["Hf", "Hf", "Hf", "Hf", "Ge", "Ge", "Ge", "Ge", "Ge", "Ge", "Ge", "Ge", "Hf", "Hf", "Hf", "Hf", "N", "N", "N", "N", "N", "N", "B", "B", "B", "B", "B", "B", "N", "N", "N", "N", "B", "B", "B", "B", "B", "B", "N", "N", "N", "N", "N", "N", "N", "N", "B", "B", "B", "B", "B", "B", "B", "N", "B", "N", "N", "N", "B", "B", "B", "B", "N", "N", "N", "N", "N", "B", "N", "B", "N", "N", "B", "B", "B", "B", "N", "N", "N", "N", "N", "N", "B", "B", "B", "B", "B", "B", "N", "N", "N", "N", "N", "N", "B", "B", "B", "B", "B", "B", "N", "N", "N", "N", "N", "N", "B", "B", "B", "B", "B", "B", "N", "N", "N", "N", "N", "N", "B", "B", "B", "B", "B", "B", "N", "N", "N", "N", "N", "N", "B", "B", "B", "B", "B", "B", "N", "N", "N", "N", "N", "N", "B", "B", "B", "B", "B", "B", "B", "B", "B", "N", "N", "B", "N", "B", "N", "B", "N", "N", "N", "N", "B", "B", "B", "N", "B", "B", "N", "B", "N", "N", "B", "B", "B", "B", "B", "N", "N", "B", "N", "N", "N", "N", "N", "N", "B", "B", "B", "B", "B", "B", "N", "N", "N", "N", "B", "B", "B", "B", "B", "B", "N", "N", "N", "N", "N", "N", "Hf", "Hf", "Hf", "Hf", "Ge", "Ge", "Ge", "Ge", "Ge", "Ge", "Ge", "Ge", "Hf", "Hf", "Hf", "Hf", "Ge", "Ge", "Ge", "Ge", "Ge", "Ge", "Ge", "Ge", "Hf", "Hf", "Hf", "Hf", "Ge", "Ge", "Ge", "Ge", "Ge", "Ge", "Ge", "Ge", "Hf", "Hf", "Hf", "Hf", "Ge", "Ge", "Ge", "Ge", "Ge", "Ge", "Ge", "Ge"], "cartesian_positions_angstrom": [[-4.458, 6.678, -14.794], [-4.458, 3.064, -14.795], [-0.623, 6.676, -14.8], [-0.623, 3.065, -14.8], [-2.539, 4.873, -13.91], [-2.537, 1.26, -13.912], [-6.376, 4.878, -13.948], [-6.377, 1.265, -13.95], [-4.485, 4.848, -12.079], [-0.611, 4.849, -12.069], [-4.485, 1.235, -12.086], [-0.611, 1.236, -12.068], [-2.547, 6.642, -11.706], [-2.547, 3.027, -11.706], [-6.382, 3.076, -11.491], [-6.382, 6.69, -11.491], [-2.557, 6.332, -9.534], [-2.556, 2.716, -9.533], [-5.141, 6.287, -9.541], [-7.634, 2.672, -9.542], [-5.141, 2.67, -9.541], [-7.635, 6.286, -9.543], [-1.27, 5.558, -9.462], [-1.268, 1.944, -9.463], [-3.842, 1.948, -9.454], [-6.389, 1.813, -9.47], [-3.843, 5.562, -9.456], [-6.389, 5.429, -9.469], [-3.837, 0.907, -8.33], [-1.273, 0.907, -8.332], [-3.838, 4.521, -8.331], [-1.274, 4.52, -8.332], [-2.554, 0.039, -8.314], [-2.556, 3.653, -8.315], [-5.121, -0.004, -8.317], [-7.655, 3.609, -8.319], [-7.654, 7.222, -8.319], [-5.121, 3.608, -8.318], [-6.388, 0.869, -8.286], [-6.387, 4.481, -8.287], [-2.557, 6.333, -7.022], [-2.553, 2.723, -7.022], [-7.671, 2.708, -7.017], [-5.108, 6.322, -7.016], [-7.666, 6.32, -7.017], [-5.108, 2.706, -7.017], [-3.835, 5.43, -7.015], [-1.278, 1.815, -7.015], [-3.832, 1.82, -7.015], [-1.276, 5.432, -7.018], [-6.387, 5.414, -7.01], [-6.39, 1.804, -7.012], [-2.555, 0.001, -5.748], [-1.278, 0.902, -5.746], [-2.557, 3.615, -5.746], [-3.831, 0.902, -5.751], [-1.28, 4.515, -5.753], [-3.832, 4.517, -5.747], [-5.111, -0.002, -5.744], [-7.665, 3.612, -5.745], [-5.11, 3.61, -5.744], [0.001, -0.003, -5.744], [-6.388, 0.902, -5.741], [-6.387, 4.515, -5.737], [-2.555, 6.325, -4.471], [-2.557, 2.71, -4.469], [-5.112, 2.708, -4.467], [-3.834, 1.807, -4.471], [-0.004, 6.321, -4.466], [-1.278, 1.81, -4.468], [-5.112, 6.322, -4.467], [0.0, 2.709, -4.468], [-3.834, 5.423, -4.468], [-1.28, 5.419, -4.472], [-6.389, 1.805, -4.466], [-6.39, 5.42, -4.465], [-1.278, 4.517, -3.194], [-1.278, 0.903, -3.194], [-6.387, 4.517, -3.194], [-6.387, 0.903, -3.194], [-3.832, 4.517, -3.194], [-3.832, 0.903, -3.194], [0.0, 0.0, -3.194], [0.0, 3.613, -3.194], [-5.11, 0.0, -3.194], [-5.11, 3.613, -3.194], [-2.555, 0.0, -3.194], [-2.555, 3.613, -3.194], [0.0, 6.323, -1.916], [0.0, 2.71, -1.916], [-5.11, 6.323, -1.916], [-5.11, 2.71, -1.916], [-2.555, 6.323, -1.916], [-2.555, 2.71, -1.916], [-6.387, 1.807, -1.916], [-6.387, 5.42, -1.916], [-3.832, 1.807, -1.916], [-3.832, 5.42, -1.916], [-1.278, 1.807, -1.916], [-1.278, 5.42, -1.916], [-6.387, 0.903, -0.639], [-6.387, 4.517, -0.639], [-3.832, 0.903, -0.639], [-3.832, 4.517, -0.639], [-1.278, 0.903, -0.639], [-1.278, 4.517, -0.639], [-5.11, 3.613, -0.639], [-5.11, 7.227, -0.639], [-2.555, 3.613, -0.639], [-2.555, 7.227, -0.639], [0.0, 3.613, -0.639], [0.0, 7.227, -0.639], [-5.11, 2.71, 0.639], [-5.11, 6.323, 0.639], [-2.555, 2.71, 0.639], [-2.555, 6.323, 0.639], [-7.665, 2.71, 0.639], [-7.665, 6.323, 0.639], [-3.832, 5.42, 0.639], [-3.832, 1.807, 0.639], [-1.278, 5.42, 0.639], [-1.278, 1.807, 0.639], [-6.387, 5.42, 0.639], [-6.387, 1.807, 0.639], [-3.832, 4.517, 1.916], [-3.832, 0.903, 1.916], [-1.278, 4.517, 1.916], [-1.278, 0.903, 1.916], [-6.387, 4.517, 1.916], [-6.387, 0.903, 1.916], [-2.555, 0.0, 1.916], [-2.555, 3.613, 1.916], [0.0, 0.0, 1.916], [0.0, 3.613, 1.916], [-5.11, 0.0, 1.916], [-5.11, 3.613, 1.916], [-2.555, 6.323, 3.194], [-2.555, 2.71, 3.194], [0.0, 6.323, 3.194], [0.0, 2.71, 3.194], [-5.11, 6.323, 3.194], [-5.11, 2.71, 3.194], [-1.278, 1.807, 3.194], [-1.278, 5.42, 3.194], [-6.387, 1.807, 3.194], [-6.387, 5.42, 3.194], [-3.832, 1.807, 3.194], [-3.832, 5.42, 3.194], [-0.001, -0.004, 4.468], [-5.109, 3.612, 4.471], [-7.665, 3.612, 4.466], [-6.386, 4.512, 4.465], [-1.276, 0.901, 4.467], [-2.553, -0.001, 4.471], [-6.39, 0.899, 4.466], [-5.112, -0.002, 4.471], [-1.278, 4.512, 4.465], [-2.556, 3.612, 4.471], [-3.832, 4.516, 4.469], [-3.833, 0.899, 4.468], [0.001, 6.319, 5.742], [-0.0, 2.706, 5.738], [-6.388, 5.414, 5.742], [-1.278, 1.803, 5.744], [-6.387, 1.803, 5.743], [-5.108, 2.708, 5.75], [-1.275, 5.414, 5.742], [-3.832, 5.419, 5.746], [-2.554, 6.319, 5.749], [-3.833, 1.805, 5.744], [-5.109, 6.319, 5.75], [-2.558, 2.707, 5.751], [0.0, -0.002, 7.01], [-0.001, 3.607, 7.008], [-5.113, 3.626, 7.015], [-5.11, 0.011, 7.014], [-2.556, 0.01, 7.014], [-1.282, 0.9, 7.017], [-6.388, 4.516, 7.018], [-2.553, 3.626, 7.014], [-6.384, 0.901, 7.017], [-1.279, 4.516, 7.018], [-3.833, 4.527, 7.023], [-3.833, 0.916, 7.023], [-0.0, 2.675, 8.286], [-0.001, 6.288, 8.284], [-6.398, 5.417, 8.319], [-6.398, 1.804, 8.316], [-1.268, 1.804, 8.318], [-1.267, 5.416, 8.319], [-3.833, 1.849, 8.313], [-3.832, 5.46, 8.313], [-5.114, 6.328, 8.329], [-2.551, 2.717, 8.329], [-2.55, 6.328, 8.33], [-5.115, 2.716, 8.331], [0.0, 0.007, 9.467], [-7.665, 3.62, 9.468], [-2.547, 3.755, 9.459], [-5.12, 0.142, 9.455], [-5.12, 3.754, 9.458], [-2.546, 0.139, 9.459], [-6.419, 0.867, 9.539], [-1.247, 0.864, 9.539], [-6.419, 4.478, 9.541], [-1.246, 4.478, 9.541], [-3.832, 0.912, 9.531], [-3.834, 4.525, 9.532], [-7.664, 1.267, 11.488], [-7.664, 4.881, 11.489], [-3.831, 1.217, 11.705], [-3.831, 4.831, 11.705], [-1.894, 3.039, 12.069], [-1.894, 6.653, 12.075], [-5.768, 3.039, 12.076], [-5.768, 6.652, 12.076], [-7.664, 3.064, 13.946], [-7.663, 6.678, 13.948], [-3.828, 3.06, 13.909], [-3.829, 6.673, 13.911], [-1.912, 1.25, 14.796], [-1.912, 4.864, 14.796], [-5.747, 1.25, 14.793], [-5.746, 4.862, 14.793], [-7.661, 1.25, 16.931], [-7.661, 4.863, 16.932], [-3.831, 1.251, 16.934], [-3.831, 4.864, 16.934], [-1.913, 3.06, 16.959], [-1.913, 6.673, 16.959], [-5.746, 3.058, 16.957], [-5.746, 6.672, 16.956], [-7.661, 3.059, 19.123], [-7.661, 6.672, 19.123], [-3.83, 3.059, 19.119], [-3.83, 6.672, 19.118], [-1.914, 1.253, 19.907], [-1.914, 4.867, 19.907], [-5.746, 1.251, 19.901], [-5.746, 4.864, 19.901], [-7.664, 1.25, 21.632], [-7.664, 4.863, 21.632], [-3.83, 1.252, 21.626], [-3.83, 4.865, 21.626], [-1.914, 6.67, 22.415], [-1.914, 3.057, 22.415], [-5.748, 6.67, 22.41], [-5.748, 3.057, 22.41], [-7.663, 6.668, 24.575], [-7.663, 3.055, 24.576], [-3.831, 6.669, 24.576], [-3.831, 3.056, 24.576], [-1.914, 1.248, 24.6], [-1.914, 4.861, 24.6], [-5.748, 1.247, 24.602], [-5.748, 4.86, 24.602]]}}], "notes_on_the_results": {"notes": ["the search could add or remove atoms at the chemical potentials given, as if from a reservoir, and the interface energy includes what that gained; had the two crystals been their only source, with pure elements left over, the same cells would give 3.05 J/m², or less if those elements reacted in turn"]}, "run_times": ["structure search with the learned potential PET-MAD, 7 runs (216 to 256 atoms): 789 to 1,310 s each on 16 vCPUs (AMD EPYC, Intel Xeon).", "r²SCAN relaxation in our DFT code, 2 runs (256 atoms): 1,047 to 1,135 s each on 16 vCPUs (Intel Xeon).", "r²SCAN single point in our DFT code (256 atoms): 2,430 s on 16 vCPUs (Intel Xeon).", "r²SCAN single point in our DFT code (256 atoms): 323 s on 16 vCPUs (Intel Xeon)."]}